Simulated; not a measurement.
{"formula": "C12H7N2O7Pr", "space_group": "Cc", "property": "relaxed structure and formation energy", "method": {"name": "r²SCAN+rVV10", "program": "our DFT code", "known_error": "On molecular and organic crystals with hydrogen in our tests, none with a Hubbard U, it put 14 formation energies 0.1 eV per atom below their measured enthalpies, and made volumes 5% too small, on average. Its competing phases and elements may have used one too. Put on one zero, their energies agreed within 0.13 meV per atom in nine of ten, but about one magnetic run in fifty ended in another state."}, "notes": ["The hull is built from a list of measured and predicted phases of these elements, in the same method. Most of those were relaxed by a learned potential and then loosely by DFT, which in a few left the potential's cell as it was.", "The formation energy leaves out zero-point energy, which matters with so much hydrogen.", "An organic compound can lie far above the hull and still keep, since its bonds change only over high barriers.", "The groups are judged by their atoms' distances, and leave out bonds to metals.", "A label such as C1 counts that element's sites, in the structure's order.", "Our list of phases has no other structure of this formula, so none was compared.", "Pr is calculated as trivalent, with its 4f electrons held in the core, so their moment and levels are left out. Its PAW file is pslibrary's, regenerated with an added f projector that was set by agreement with VASP.", "Holding 4f in the core leaves false steps in formation energy from one lanthanide to the next. In our tests against measurement, and relative to La₂O₃, the sesquioxides in plain r²SCAN are bound too weakly by 0.4 eV for each Pr, 0.25 for Nd and 0.1 for Sm, and too strongly by up to 0.1 for Tb to Er and 0.2 for Tm. Gd's and Lu's, with 4f in the valence, are 0.15 and 0.2 too weak on that scale. The steps are smaller in alloys. The energy above the hull mostly cancels these steps. A frozen 4f shell overstates the lanthanides' contraction. In our r²SCAN tests against measured cells, insulators' volumes were typically 2% too large with Pr or Nd and 1 to 2% too small with Dy to Tm, against 0.5% too large with Y, La or Lu. Pr's filled 4f level can really lie above the anions' bands, and narrow the gap greatly. Pr₂O₃'s measured optical gap is 3.9 eV (quoted by Boust et al., arXiv:2110.00400), while in our test HSE06 gave 5.3 with Pr's 4f shell frozen.", "The gap in r²SCAN+rVV10 is usually too narrow, unless a real 4f level lies inside it."], "structure": {"cell": {"a": 17.357, "b": 10.608, "c": 6.765, "beta": 111.05}, "sites": [["Pr", "4a", 0.0013, 0.2486, -0.0076], ["C", "4a", 0.006, 0.4438, 0.4026], ["C", "4a", 0.0743, -0.0013, 0.7901], ["C", "4a", 0.0882, 0.4561, 0.5761], ["C", "4a", 0.1348, 0.3504, 0.6671], ["C", "4a", 0.1525, 0.0752, 0.3409], ["C", "4a", 0.1918, 0.4055, 0.2732], ["C", "4a", 0.2113, 0.2711, 0.3284], ["C", "4a", 0.2128, 0.3682, 0.8141], ["C", "4a", 0.2295, 0.0207, 0.4461], ["C", "4a", 0.2437, 0.4901, 0.8682], ["C", "4a", 0.2926, 0.2202, 0.4235], ["C", "4a", 0.2992, 0.0926, 0.4846], ["O", "4a", 0.0064, 0.0549, 0.1912], ["O", "4a", 0.0813, 0.1116, 0.8526], ["O", "4a", 0.3188, 0.4997, 0.5139], ["O", "4a", 0.3586, 0.2881, 0.451], ["O", "4a", 0.4164, 0.2791, 0.0958], ["O", "4a", 0.4627, 0.0415, 0.3437], ["O", "4a", 0.4856, 0.1637, 0.8197], ["N", "4a", 0.1154, 0.4266, 0.1316], ["N", "4a", 0.1449, 0.1962, 0.284], ["H", "4a", 0.1097, 0.2572, 0.6202], ["H", "4a", 0.2332, 0.0771, 0.9944], ["H", "4a", 0.2522, 0.2897, 0.891], ["H", "4a", 0.3425, 0.4114, 0.5005], ["H", "4a", 0.36, 0.0527, 0.5636], ["H", "4a", 0.3927, 0.3634, 0.0621], ["H", "4a", 0.4389, 0.2572, -0.0125]], "relaxed_in": "r²SCAN+rVV10", "before_relaxation": {"source": "a measured one from the Crystallography Open Database", "space_group": "Cc", "cell": {"a": 17.57, "b": 10.606, "c": 6.985, "beta": 111.6}, "sites": [["Pr", "4a", 0, 0.2472, 0], ["C", "4a", 0.0084, 0.4477, 0.3979], ["C", "4a", 0.0731, 0.0016, 0.7922], ["C", "4a", 0.0904, 0.4595, 0.5712], ["C", "4a", 0.1362, 0.3531, 0.6635], ["C", "4a", 0.1525, 0.0713, 0.3433], ["C", "4a", 0.1924, 0.4016, 0.2716], ["C", "4a", 0.2118, 0.2667, 0.3285], ["C", "4a", 0.2129, 0.3714, 0.8122], ["C", "4a", 0.2284, 0.0163, 0.4477], ["C", "4a", 0.2433, 0.493, 0.8675], ["C", "4a", 0.2919, 0.2141, 0.4243], ["C", "4a", 0.2973, 0.0887, 0.4836], ["O", "4a", 0.0071, 0.0526, 0.1885], ["O", "4a", 0.079, 0.113, 0.8591], ["O", "4a", 0.3176, 0.4968, 0.5164], ["O", "4a", 0.3586, 0.2839, 0.453], ["O", "4a", 0.4172, 0.281, 0.1071], ["O", "4a", 0.4656, 0.0462, 0.3444], ["O", "4a", 0.4885, 0.1588, 0.8147], ["N", "4a", 0.1169, 0.4223, 0.1273], ["N", "4a", 0.1445, 0.1924, 0.2838], ["H", "4a", 0.1155, 0.2723, 0.6257], ["H", "4a", 0.2325, 0.067, 0.992], ["H", "4a", 0.2446, 0.3021, 0.8761], ["H", "4a", 0.3361, 0.4263, 0.5124], ["H", "4a", 0.3487, 0.0526, 0.549], ["H", "4a", 0.402, 0.3471, 0.1016], ["H", "4a", 0.4373, 0.2576, 0.0215]]}}, "values": {"formation_energy_eV_per_atom": -0.738, "energy_above_hull_meV_per_atom": 186, "band_gap_eV": 2.33, "gap_is_direct": true, "least_direct_gap_eV": 2.33, "density_g_per_cm3": 2.47, "volume_Å3_per_atom": 10.02, "magnetic_order_without_4f_moments": "none", "covalent_groups_of_non_metals_per_formula_unit": {"C12H5N2O6": 1, "H2O": 1}, "dimensions_of_bonding": 3, "is_polar": true, "nearest_neighbours_Å": {"O–H": 0.97, "C–H": 1.08, "C–O": 1.26, "C–N": 1.33, "Pr–O": 2.42}, "neighbours": {"Pr": "6 O at 2.42 to 2.57 Å and 2 N at 2.62 and 2.65 Å", "C1 and C2": "2 O at 1.26 Å (124° apart) and 1 C at 1.49 to 1.50 Å", "C3, C5, C6 and C7": "1 N at 1.33 to 1.35 Å and 2 C at 1.39 to 1.50 Å", "C4, C8, C9 and C12": "1 H at 1.08 Å and 2 C at 1.37 to 1.41 Å (C–C–C 118 to 120°)", "C10 and C11": "1 O at 1.31 to 1.33 Å and 2 C at 1.40 to 1.43 Å", "O1, O2, O6 and O7": "1 C at 1.26 Å and 1 Pr at 2.42 to 2.51 Å", "O3": "1 H at 1.04 Å and 1 C at 1.33 Å", "O4": "1 C at 1.31 Å, 1 H at 1.40 Å and 1 Pr at 2.42 Å", "O5": "2 H at 0.97 and 0.98 Å (107° apart) and 1 Pr at 2.57 Å", "N1 and N2": "2 C at 1.33 to 1.35 Å (121° apart) and 1 Pr at 2.62 to 2.65 Å", "H1, H2, H3 and H5": "1 C at 1.08 Å", "H4": "2 O at 1.04 and 1.40 Å (168° apart)", "H6 and H7": "1 O at 0.97 to 0.98 Å, facing 1 O at 1.89 Å (O–H···O 162°)"}, "lowest_mixture_of_other_formulas": [{"formula": "C", "share_of_atoms": 0.328}, {"formula": "NH4CH2O2N", "space_group": "Ibam", "share_of_atoms": 0.316, "formation_energy_eV_per_atom": -0.731, "structure_is_from": "the Materials Project"}, {"formula": "Pr2(CO3)3", "space_group": "I2_13", "share_of_atoms": 0.161, "formation_energy_eV_per_atom": -2.436, "structure_is_by_analogy": true}, {"formula": "NH4HCO3", "space_group": "Pccn", "share_of_atoms": 0.115, "formation_energy_eV_per_atom": -0.965, "structure_is_from": "the Materials Project"}, {"formula": "Pr(CO3)(OH)", "space_group": "P2_12_12_1", "share_of_atoms": 0.081, "formation_energy_eV_per_atom": -2.358, "structure_is_by_analogy": true}], "energy_above_that_mixture_meV_per_atom": 186}, "measured": ["Measured at an unlisted temperature: a = 17.570 Å, b = 10.606 Å, c = 6.985 Å and β = 111.60° (Ji et al., RSC Adv., 2014; COD 7218958). The relaxed volume is 4.0% smaller. In the measured cell, the relaxed fractional coordinates put every atom but H within 0.09 Å of its measured place, and every H within 0.32 Å. A measured place of H is often rough, above all where it was found with X-rays, which hardly see H and put it too near the atom that it is bonded to."], "notes_on_the_results": {"notes": ["DFT reaches this structure both by itself and after a learned potential has taken the relaxation's first steps. No distortion of lower symmetry was looked for, except any that an order of spins or orbitals brings, so the crystal may be unstable against one.", "The formation energy is relative to double hcp Pr, graphite, O₂ molecules, N₂ molecules and H₂ molecules.", "No moments survive from a start with parallel spins.", "The band gap is direct, at the zone-boundary point k = (0.5, 0.5, 0). The valence bands are as high at a point near k = (0.03, 0.36, −0.01), to within 0.01 eV. Here k is in the reciprocal axes of the conventional cell."]}, "run_times": {"relaxation_and_ground_state": ["The learned potential PET-OMat, first guess at the structure, which DFT may not use (58 atoms): 19 s on 4 vCPUs (Intel Xeon).", "Our DFT code, r²SCAN+rVV10 single point, 3 runs (58 atoms): from 26 s (72 k-points) to 39 s (24 k-points, spin-polarised) on 16 vCPUs (AMD EPYC), summing to 1.7 min.", "Our DFT code, r²SCAN+rVV10 relaxation, 2 runs (58 atoms, 9 steps): 26 s (12 k-points) and 65 s (24 k-points) on 16 vCPUs (AMD EPYC).", "Our DFT code, r²SCAN+rVV10 single point with band energies, 2 runs (58 atoms, 24 k-points): 21 s (bands at 8 k-points) and 36 s (bands at 36 k-points) on 16 vCPUs (AMD EPYC).", "Together these used 68 vCPU-minutes."]}}